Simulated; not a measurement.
{"formula": "K3ErY2O6", "space_group": "C2/m", "property": "band gap", "method": {"name": "HSE06, without phonons or spin–orbit coupling", "program": "our DFT code", "known_error": "In our tests on crystals other than halides to which it gave 4 to 6 eV, HSE06 missed 14 measured band gaps by 0.4 eV on average, nearly always too narrow, and 28 edges of absorption by as much, either way."}, "notes": ["Real 4f levels can lie within the gap, and absorb light below it.", "Coordinates of k are in the reciprocal axes of the conventional cell.", "The remaining notes are on the crystal's structure and ground state.", "Er is calculated as trivalent, with its 4f electrons held in the core, so their moment and levels are left out. Its PAW file is pslibrary's, regenerated with an added f projector that was set by agreement with VASP."], "structure": {"cell": {"a": 5.959, "b": 10.321, "c": 6.501, "beta": 107.79}, "sites": [["K", "2a", 0, 0, 0], ["K", "4g", 0, 0.3338, 0], ["Er", "2d", 0, 0.5, 0.5], ["Y", "4h", 0, 0.1667, 0.5], ["O", "4i", 0.2316, 0, 0.6856], ["O", "8j", 0.227, 0.3349, 0.6857]], "relaxed_in": "r²SCAN", "starting_structure": "a calculated one from the Alexandria database"}, "values": {"band_gap_eV": 5.62, "gap_type": "indirect", "valence_top_at": "Γ", "conduction_bottom_at": "zone-boundary point k = (0, 1, 0)", "least_direct_gap_eV": 5.74, "least_direct_gap_at": "zone-boundary point k = (0.5, 0.5, −0.5)"}, "ground_state": {"method": "r²SCAN", "program": "our DFT code", "energy_above_hull_meV_per_atom": 1, "band_gap_eV": 4.56, "magnetic_order_without_4f_moments": "none"}, "run_times": {"this_property": ["Our DFT code, HSE06 single point with band energies (12 atoms, 30 k-points, bands at 6 k-points): 1.9 min on 16 vCPUs (Intel Xeon)."]}}